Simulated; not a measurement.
{"formula": "Sr2Au4SnSb3", "space_group": "P-4m2", "property": "Mössbauer parameters", "of": {"nucleus": "119Sn"}, "method": {"name": "r²SCAN+rVV10", "program": "dft", "known_error": "In our tests its isomer shifts missed 27 measured ones by 0.12 mm/s on average, and its splittings were typically a quarter off, and too large for tin(II)."}, "notes": ["The parameters are for atoms at rest. Velocities are for the γ ray of 23.87 keV. The splitting has the sign of eQVzz, for the excited level's tabulated quadrupole moment Q of −132 mb (Stone, IAEA, INDC(NDS)-0833, 2021).", "The isomer shift is against CaSnO₃ or SnO₂, from the density at the nucleus by a straight line that is fitted to the measured shifts of 27 sites. How well it ranks similar crystals hasn't been tested.", "Spin–orbit coupling is left out, which can move the gradients at and beside Au, Sn and Sb. In our tests it moved some heavy elements' by next to nothing, and Bi's in Bi₂Se₃ by over half."], "structure": {"cell": {"a": 4.705, "c": 11.394}, "sites": [["Sr", "2g", 0, 0.5, 0.2361], ["Au", "1a", 0, 0, 0], ["Au", "1b", 0.5, 0.5, 0], ["Au", "2g", 0, 0.5, 0.6366], ["Sn", "1c", 0.5, 0.5, 0.5], ["Sb", "1d", 0, 0, 0.5], ["Sb", "2g", 0, 0.5, 0.8689]], "relaxed_in": "r²SCAN+rVV10", "starting_structure": "a calculated one from the Alexandria database"}, "values": {"sites": {"Sn": {"isomer_shift_mm_per_s": 2.4, "quadrupole_splitting_mm_per_s": 1.46, "Vzz_1e21_V_per_m2": -17.6, "asymmetry": 0, "Vzz_axis": "along c"}}}, "ground_state": {"method": "r²SCAN+rVV10", "program": "dft", "energy_above_hull_meV_per_atom": 58, "magnetic_order": "none"}, "notes_on_the_results": {"notes": ["By Löwdin's projections, Sn's valence shell holds 1.62 s and 2.78 p electrons, of which the p orbital along the axis of Vzz holds 1.13 electrons, and the two across it 0.83 each on average. These counts move charge from anions to cations, so they compare only between sites with like neighbours, and to about 0.03 electron. In our tests such counts followed large changes of a gradient, but not always those of about 10%. In a few test crystals an s electron was worth about +3.6 mm/s of shift, and a p electron −0.4."]}, "run_times": {"this_property": ["r²SCAN+rVV10 single point with electric field gradients, 2 runs (10 atoms): 17 s (726 k-points) and 30 s (1,568 k-points) on 16 vCPUs (AMD EPYC).", "r²SCAN+rVV10 single point (10 atoms, 384 k-points): 50 s on 4 vCPUs (AMD EPYC).", "Together these used 16 vCPU-minutes."]}}